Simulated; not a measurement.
{"formula": "Ag2SnSe2S", "space_group": "Cmc2_1", "property": "lattice thermal conductivity", "of": {"temperature_K": 600}, "method": {"name": "the phonons' Boltzmann equation with three-phonon, four-phonon and isotope scattering, and wave-like tunnelling between branches, on forces from r²SCAN+rVV10", "program": "The DFT code, phono3py 4.13 and FourPhonon 1.3, with our own scripts for the force constants", "known_error": "In our tests near 300 K, some in PBEsol, crystals that were too anharmonic for this method or had imaginary modes came out at 0.3 to 4 times the measured value."}, "notes": ["Se and S are ordered here on sites with like surroundings, over which a real sample may mix them at random. The conductivity is the ordered model's. Scattering by disorder is left out, so the disordered alloy's may be several times lower, above all where it mixes unlike masses.", "Wavevectors q are in the reciprocal axes of the conventional cell.", "The values leave out spin–orbit coupling.", "The remaining notes are on the crystal's structure and ground state.", "r²SCAN+rVV10 puts Cu's and Ag's filled d levels too high, so such a compound's gap is typically 0.6 to 1.1 eV too narrow, and can close."], "caution": "Some of these results are doubtful; see the notes after them.", "values": {"conductivity_W_per_m_K": null}, "structure": {"cell": {"a": 12.493, "b": 7.324, "c": 6.826}, "sites": [["Ag", "8b", 0.1465, 0.1598, 0], ["Sn", "4a", 0, 0.3315, 0.4779], ["Se", "8b", 0.1699, 0.178, 0.3801], ["S", "4a", 0, 0.3517, 0.8466]], "relaxed_in": "r²SCAN+rVV10", "starting_structure": "a calculated one from the Alexandria database"}, "ground_state": {"method": "r²SCAN+rVV10", "program": "dft", "energy_above_hull_meV_per_atom": 39, "magnetic_order": "none"}, "notes_on_the_results": {"notes": ["The conductivity isn't settled, since in displacements as large as thermal motion's at 600 K the cubic forces are 35.7% of the harmonic ones, and we trust force constants of the lattice at rest only up to 30%. The fitted force constants give no imaginary phonon.", "Its phonons' widths are on average 35.1% of their frequencies, counting none as over 100%, where we trust this perturbation theory only up to 8%. Without four-phonon scattering, whose calculated rates are unsure once they are so high, the mean width would be 11.0%. The solution itself came to 0.29 W/(m K), as a mean over directions. That and the figures below may be far off, and count as no values. In our tests, crystals that were too anharmonic mostly came out at 0.4 to 0.9 times their measured conductivities, but CuI at 4 times. The force constants were fitted to the forces in 118 randomly displaced supercells, without the long-range forces of Born charges, for which the crystal's gap in r²SCAN+rVV10 is too narrow.", "By direction, the solution came to 0.27 W/(m K) along a, 0.30 along b and 0.30 along c.", "The heat capacity is 1.57 MJ/(m³ K). In displacements as large as classical thermal motion's, the cubic forces are 36% of the harmonic ones. The strongest bonds set that figure, which says little of a loosely held atom. Over all the modes, most of which carry little heat, the phonons' widths are on average 35.1% of their frequencies, and would be 11.0% without four-phonon scattering. Four-phonon collisions make 54% of the scattering of those that carry the heat.", "Half of the heat is carried by phonons below 18 cm⁻¹, and nine tenths below 89, in a spectrum that reaches 316 and whose widest gap runs from 224 to 257. Half is carried by free paths of over 0.84 nm, in modes that hold 0.62% of the heat capacity. Half is carried by phonons that are faster than 1.3 km/s, and half by those that live longer than 0.67 ps. These medians follow whichever modes still carry the heat, so more scattering can raise them.", "By frequency, in steps of 20 cm⁻¹ from zero, the shares of the heat are 52, 12, 8, 11, 9, 2 and 1%, with 5% above 140. By branch, counted from the lowest at each wavevector, the first 6 carry 20, 31, 5, 2, 2 and 3%, and the other 30 together 38%.", "These are the 8 modes with the largest shares of the heat on this mesh of 810 wavevectors, each with its number of equivalent wavevectors, its frequency, speed and lifetime, and their joint share: branch 2 at q = (0, 1/9, 1/9), ×4, 12 cm⁻¹, 1.5 km/s, 12 ps, 5.2%; branch 2 at q = (0, 0, 1/9), ×2, 7 cm⁻¹, 1.3 km/s, 25 ps, 4.8%; branch 2 at q = (1/5, 0, 0), ×2, 7 cm⁻¹, 1.3 km/s, 21 ps, 4.2%; branch 2 at q = (1/5, 1/9, 0), ×4, 10 cm⁻¹, 1.3 km/s, 11 ps, 3.3%; branch 1 at q = (1/5, 0, 0), ×2, 7 cm⁻¹, 1.3 km/s, 16 ps, 3.0%; branch 2 at q = (1/5, 1/9, 1/9), ×8, 14 cm⁻¹, 1.4 km/s, 4.7 ps, 3.0%; branch 2 at q = (0, 1/9, 0), ×2, 7 cm⁻¹, 1.3 km/s, 17 ps, 2.8%; branch 1 at q = (1/5, 0, 1/9), ×4, 10 cm⁻¹, 1.2 km/s, 7.8 ps, 2.2%. The modes nearest Γ also stand for the longer waves that the mesh misses, so their shares, and those of the lowest frequencies, depend on the mesh. The four-phonon rates are sampled at random, so the lifetime and share of a mode that is scattered mostly that way can be far off.", "It would be 36% higher without four-phonon scattering, the same with one isotope of each element, and the same by relaxation times, which treat every collision as resisting the flow. Tunnelling between modes gives 81% of it, or 0.24 W/(m K), which is left out of the shares of the heat above. Our own correction for the longest sound waves, which phono3py's mesh samples poorly, gives 3% of the conductivity. In grains of 100 nm, whose walls scatter every phonon, it is 0.29 W/(m K), or 100% as much. Of the heat in those grains, tunnelling aside, half is carried below 22 cm⁻¹ and nine tenths below 90, and the lowest three branches carry 51%. With the bulk crystal's tunnelling, the conductivity within such a grain is 0.27 W/(m K) along a, 0.30 along b and 0.30 along c. Tunnelling isn't calculated again for the mean values without four-phonon scattering, with one isotope of each element and in grains, but is held at 0.24 W/(m K).", "By the fitted force constants, the lowest optical mode at Γ is 22 cm⁻¹, with 73% of its kinetic energy on Ag and 21% on Se; and the lowest mode of the waves that double the cell, at q = (1/2, 1/2, 0), is 7 cm⁻¹, with 69% of its kinetic energy on Ag and 22% on Se. Under 40 cm⁻¹ the fit can be off by tens of cm⁻¹, and can hide a weak instability.", "At 600 K its phonons are strongly damped. Heat then also shifts their frequencies, which is left out, and can change the value by a third or more.", "In its harmonic spectrum, by frozen waves, a mode at Γ or on the zone's boundary is too soft, beside the calculation's noise, to be sure of its frequency or that it's real."]}, "run_times": {"this_property": ["Drawing of randomly displaced supercells: 3 s on 4 vCPUs (AMD EPYC).", "r²SCAN+rVV10 single point, 80 runs: from 47 s (36 atoms, 24 k-points) to 9.1 min (48 atoms, 24 k-points) on 4 vCPUs, summing to 3.0 h.", "r²SCAN+rVV10 single point, 25 runs: from 23 s (36 atoms, 3×3×3 k-mesh) to 70 s (60 atoms, 25 k-points) on 16 vCPUs, summing to 17 min.", "r²SCAN+rVV10 single point, 17 runs: from 3 s (36 atoms, 24 k-points) to 4 s (60 atoms, 16 k-points) on one H100 GPU, summing to 63 s.", "phono3py and FourPhonon, phonon Boltzmann transport with three-phonon scattering and randomly sampled four-phonon processes, after a fit of force constants to given forces (12 atoms, 810 three-phonon q-points): 3.8 min on 16 vCPUs (Intel Xeon).", "Together these used 17 vCPU-hours and 63 s of an H100."]}}